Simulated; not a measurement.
{"series": "recombinative desorption, as the reaction changes (crystal: Ge₀.₈₇₅Sn₀.₁₂₅; face: (001)-2×1; cover of the other sites: H; site: the two atoms of one dimer; strain: that of growth on Ge)", "what_changes": "the reaction", "about": "These values are gathered from the members' own records, and the series may have further members that aren't given here. A pair of members is compared in the methods that have both. The methods disagree on it if two put it in opposite orders, each by more than any stated margin, and it's otherwise too close to tell if one is within that margin. Signs are counted likewise. A percentage is null where the mean size is within the margin. Agreement between methods doesn't show that they're right.", "quantities": [{"quantity": "the barrier from the lowest earlier minimum on the surface to the saddle, in eV", "methods_and_checks": ["Plane-wave PAW DFT on slabs in the DFT code, with no zero-point terms. A learned potential proposed the structures, r²SCAN+rVV10 converged them, and any other method is a single point on those. This sort of step missed our check against measurements. Against 6 measured barriers to the desorption of H₂ from Si, Ge and diamond, and of HCl and HBr from Ge, with zero-point terms added and the lowest of our mechanisms for each, r²SCAN+rVV10 was off by 0.33 eV on average (15% of their mean size), and too high in 4. On the same structures the error was 0.34 eV (15%) in HSE06-D3(BJ), 0.43 eV (19%) in rev-vdW-DF2, 0.49 eV (21%) in RPBE. Of 8 differences over 0.3 eV between those cases, r²SCAN+rVV10 had the right sign in 8, and was off by 0.63 eV (39%) on average. Most of the references rest on desorption peaks with an assumed prefactor, and are uncertain by about 15%. The largest misses, on diamond, are each for one mechanism. RPBE has no dispersion term, so can put a state that dispersion binds, as it does a large adsorbed molecule, far too high. The methods' agreement is therefore also counted without it."], "members": [{"member": "Cl* + H* → HCl(g), at the two atoms of one dimer (Ge–Cl and Ge–H)", "r²SCAN+rVV10": 1.75, "HSE06-D3(BJ)": 1.75, "rev-vdW-DF2": 1.44, "RPBE": 1.49}, {"member": "H* + H* → H₂(g), at the two atoms of one dimer (Ge–H and Ge–H)", "r²SCAN+rVV10": 2.07, "HSE06-D3(BJ)": 2.11, "rev-vdW-DF2": 1.79, "RPBE": 1.85}], "agreement": {"margin": 0.03, "all methods but RPBE": {"on_each_member's_sign": {"agree": 2, "disagree": 0}, "on_each_pair's_order": {"agree": 1, "disagree": 0}}, "all methods": {"on_each_member's_sign": {"agree": 2, "disagree": 0}, "on_each_pair's_order": {"agree": 1, "disagree": 0}}, "HSE06-D3(BJ) against r²SCAN+rVV10": {"on_each_member's_sign": {"agree": 2, "disagree": 0}, "on_each_pair's_order": {"agree": 1, "disagree": 0}, "mean_difference": 0.02, "mean_absolute_difference_as_percent_of_the_mean_size": 1.0, "mean_absolute_difference_in_changes_between_members_as_percent_of_their_mean_size": 12.5}, "rev-vdW-DF2 against r²SCAN+rVV10": {"on_each_member's_sign": {"agree": 2, "disagree": 0}, "on_each_pair's_order": {"agree": 1, "disagree": 0}, "mean_difference": -0.295, "mean_absolute_difference_as_percent_of_the_mean_size": 15.4, "mean_absolute_difference_in_changes_between_members_as_percent_of_their_mean_size": 9.4}, "RPBE against r²SCAN+rVV10": {"on_each_member's_sign": {"agree": 2, "disagree": 0}, "on_each_pair's_order": {"agree": 1, "disagree": 0}, "mean_difference": -0.24, "mean_absolute_difference_as_percent_of_the_mean_size": 12.6, "mean_absolute_difference_in_changes_between_members_as_percent_of_their_mean_size": 12.5}}}, {"quantity": "the largest rise on the whole way from the reactants to the products, any desorption included, in eV", "methods_and_checks": ["Plane-wave PAW DFT on slabs in the DFT code, with no zero-point terms. A learned potential proposed the structures, r²SCAN+rVV10 converged them, and any other method is a single point on those. This sort of step missed our check against measurements. Against 6 measured barriers to the desorption of H₂ from Si, Ge and diamond, and of HCl and HBr from Ge, with zero-point terms added and the lowest of our mechanisms for each, r²SCAN+rVV10 was off by 0.33 eV on average (15% of their mean size), and too high in 4. On the same structures the error was 0.34 eV (15%) in HSE06-D3(BJ), 0.43 eV (19%) in rev-vdW-DF2, 0.49 eV (21%) in RPBE. Of 8 differences over 0.3 eV between those cases, r²SCAN+rVV10 had the right sign in 8, and was off by 0.63 eV (39%) on average. Most of the references rest on desorption peaks with an assumed prefactor, and are uncertain by about 15%. The largest misses, on diamond, are each for one mechanism. RPBE has no dispersion term, so can put a state that dispersion binds, as it does a large adsorbed molecule, far too high. The methods' agreement is therefore also counted without it."], "members": [{"member": "Cl* + H* → HCl(g), at the two atoms of one dimer (Ge–Cl and Ge–H)", "r²SCAN+rVV10": 1.96, "HSE06-D3(BJ)": 1.94, "rev-vdW-DF2": 1.55, "RPBE": 1.49}, {"member": "H* + H* → H₂(g), at the two atoms of one dimer (Ge–H and Ge–H)", "r²SCAN+rVV10": 2.07, "HSE06-D3(BJ)": 2.11, "rev-vdW-DF2": 1.79, "RPBE": 1.85}], "agreement": {"margin": 0.03, "all methods but RPBE": {"on_each_member's_sign": {"agree": 2, "disagree": 0}, "on_each_pair's_order": {"agree": 1, "disagree": 0}}, "all methods": {"on_each_member's_sign": {"agree": 2, "disagree": 0}, "on_each_pair's_order": {"agree": 1, "disagree": 0}}, "HSE06-D3(BJ) against r²SCAN+rVV10": {"on_each_member's_sign": {"agree": 2, "disagree": 0}, "on_each_pair's_order": {"agree": 1, "disagree": 0}, "mean_difference": 0.01, "mean_absolute_difference_as_percent_of_the_mean_size": 1.5, "mean_absolute_difference_in_changes_between_members_as_percent_of_their_mean_size": 54.5}, "rev-vdW-DF2 against r²SCAN+rVV10": {"on_each_member's_sign": {"agree": 2, "disagree": 0}, "on_each_pair's_order": {"agree": 1, "disagree": 0}, "mean_difference": -0.345, "mean_absolute_difference_as_percent_of_the_mean_size": 17.1, "mean_absolute_difference_in_changes_between_members_as_percent_of_their_mean_size": 118.2}, "RPBE against r²SCAN+rVV10": {"on_each_member's_sign": {"agree": 2, "disagree": 0}, "on_each_pair's_order": {"agree": 1, "disagree": 0}, "mean_difference": -0.345, "mean_absolute_difference_as_percent_of_the_mean_size": 17.1, "mean_absolute_difference_in_changes_between_members_as_percent_of_their_mean_size": 227.3}}}, {"quantity": "the reaction energy, in eV", "methods_and_checks": ["Plane-wave PAW DFT on slabs in the DFT code, with no zero-point terms. A learned potential proposed the structures, r²SCAN+rVV10 converged them, and any other method is a single point on those. This sort of step missed our check against measurements. Against 6 measured barriers to the desorption of H₂ from Si, Ge and diamond, and of HCl and HBr from Ge, with zero-point terms added and the lowest of our mechanisms for each, r²SCAN+rVV10 was off by 0.33 eV on average (15% of their mean size), and too high in 4. On the same structures the error was 0.34 eV (15%) in HSE06-D3(BJ), 0.43 eV (19%) in rev-vdW-DF2, 0.49 eV (21%) in RPBE. Of 8 differences over 0.3 eV between those cases, r²SCAN+rVV10 had the right sign in 8, and was off by 0.63 eV (39%) on average. Most of the references rest on desorption peaks with an assumed prefactor, and are uncertain by about 15%. The largest misses, on diamond, are each for one mechanism. RPBE has no dispersion term, so can put a state that dispersion binds, as it does a large adsorbed molecule, far too high. The methods' agreement is therefore also counted without it."], "members": [{"member": "Cl* + H* → HCl(g), at the two atoms of one dimer (Ge–Cl and Ge–H)", "r²SCAN+rVV10": 1.96, "HSE06-D3(BJ)": 1.94, "rev-vdW-DF2": 1.55, "RPBE": 1.26}, {"member": "H* + H* → H₂(g), at the two atoms of one dimer (Ge–H and Ge–H)", "r²SCAN+rVV10": 1.28, "HSE06-D3(BJ)": 1.29, "rev-vdW-DF2": 0.83, "RPBE": 0.7}], "agreement": {"margin": 0.03, "all methods but RPBE": {"on_each_member's_sign": {"agree": 2, "disagree": 0}, "on_each_pair's_order": {"agree": 1, "disagree": 0}}, "all methods": {"on_each_member's_sign": {"agree": 2, "disagree": 0}, "on_each_pair's_order": {"agree": 1, "disagree": 0}}, "HSE06-D3(BJ) against r²SCAN+rVV10": {"on_each_member's_sign": {"agree": 2, "disagree": 0}, "on_each_pair's_order": {"agree": 1, "disagree": 0}, "mean_difference": -0.005, "mean_absolute_difference_as_percent_of_the_mean_size": 0.9, "mean_absolute_difference_in_changes_between_members_as_percent_of_their_mean_size": 4.4}, "rev-vdW-DF2 against r²SCAN+rVV10": {"on_each_member's_sign": {"agree": 2, "disagree": 0}, "on_each_pair's_order": {"agree": 1, "disagree": 0}, "mean_difference": -0.43, "mean_absolute_difference_as_percent_of_the_mean_size": 26.5, "mean_absolute_difference_in_changes_between_members_as_percent_of_their_mean_size": 5.9}, "RPBE against r²SCAN+rVV10": {"on_each_member's_sign": {"agree": 2, "disagree": 0}, "on_each_pair's_order": {"agree": 1, "disagree": 0}, "mean_difference": -0.64, "mean_absolute_difference_as_percent_of_the_mean_size": 39.5, "mean_absolute_difference_in_changes_between_members_as_percent_of_their_mean_size": 17.6}}}]}